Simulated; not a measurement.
{"formula": "VMnFe2", "space_group": "F-43m", "property": "magnetic moments under pressure", "method": {"name": "r²SCAN, from cells of slightly less and more volume with the shape and atoms relaxed, at 0 K", "program": "dft", "known_error": "In our tests of r²SCAN on three strongly magnetic metals, the net moment's fall with pressure was within 12% of the measured one in two of them, but three times too small in YFe₂, and in 29 crystals whose d ln m/d ln V was 1 or more, another meta-GGA found no magnetic order in half, and typically differed by a factor of two in the rest."}, "notes": ["r²SCAN can give V, Cr or Mn moments that are too large, or that the real metal lacks, and may then make it far too soft. In one test, on ten metals in which a third or more of the atoms were of those elements and had at least 1 μB, three bulk moduli were 24 to 43% below the measured ones, and the rest within 18%.", "The remaining notes are on the crystal's structure and ground state.", "r²SCAN puts the magnetic metals Cr, Fe and Co too low in energy beside many of their compounds, so one that has been made can seem unstable, most of all where that element is among its competing phases.", "r²SCAN can give a metal moments that are too large, or that the real one lacks, and can choose the wrong order."], "caution": "Some of these results are doubtful; see the notes after them.", "structure": {"cell": {"a": 5.817}, "sites": [["V", "4a", 0, 0, 0], ["Mn", "4c", 0.25, 0.25, 0.25], ["Fe", "4b", 0.5, 0.5, 0.5], ["Fe", "4d", 0.75, 0.75, 0.75]], "relaxed_in": "r²SCAN", "starting_structure": "a calculated one from the Open Quantum Materials Database"}, "values": {"log_moment_slope_with_log_volume": 1.14, "hydrostatic_bulk_modulus_GPa": 141}, "ground_state": {"method": "r²SCAN", "program": "dft", "energy_above_hull_meV_per_atom": 63, "magnetic_order": "ferrimagnetic"}, "notes_on_the_results": {"notes": ["With 2% less and more volume (steps of 0.02 in ln V), and the shape and atoms relaxed, in the same magnetic order, the pressure changes by +3.00 and −2.62 GPa, which is a bulk modulus of 141 GPa.", "The integral of the spin density's size, which is 2.64 μB per atom, changes by −2.25% when squeezed and by +2.30% when stretched, so d ln m/d ln V is 1.14. The net moment changes by −0.037 and +0.052 μB per formula unit.", "Its elastic constants didn't settle whether the structure is mechanically stable, and these results are for it with its symmetry kept."]}, "run_times": {"this_property": ["r²SCAN relaxation in a fixed cell, 3 runs (4 atoms, 16×16×16 k-mesh, spin-polarised, 1 step): 6 to 9 s each on 16 vCPUs, summing to 21 s."]}}